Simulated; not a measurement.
{"molecule": "ZrF3(OH)", "what": "How trifluoro(hydroxo)zirconium ionises, takes up an electron and breaks into ions, in the gas", "formula": "HF3OZr", "ligands": {"OH": "hydroxo"}, "about": "Each species is calculated as one molecule in vacuum, in its lowest form found. Molecules are chosen to fill series, and some have never been made.", "series": ["The ions of MF3(OH), in the gas", "The ions of ZrF3X, in the gas", "The ions of ZrFₙ(OH), in the gas", "The ions of ZrF₄₋ₙ(OH)ₙ, in the gas", "Ions by the loss of F from MF3(OH), in the gas", "Ions by the loss of F from ZrF3X, in the gas", "Ions by the loss of F from ZrFₙ(OH), in the gas", "Ions by the loss of F from ZrF₄₋ₙ(OH)ₙ, in the gas", "Ions by the loss of OH from MF3(OH), in the gas", "Ions by the loss of X from ZrF3X, in the gas", "Ions by the loss of OH from ZrFₙ(OH), in the gas", "Ions by the loss of OH from ZrF₄₋ₙ(OH)ₙ, in the gas"], "method": {"program": "PySCF 2.15.1, with density fitting. Our own code converges most of its orbitals, by direct minimisation, moves the atoms, and does some of its sums in a faster order.", "structures": "Relaxed in ωB97X-D3(BJ) and def2-TZVP (def2-SVP on C and H past 12 atoms), with core potentials beyond Kr, and with diffuse s and p functions for an anion. Differences of its forces gave the harmonic vibrations. Hirshfeld's charges and spins rest on spherical, spin-restricted Hartree–Fock atoms in their ground configurations, with fractional fillings.", "search": "A neutral's shapes, conformers and spins were searched with the learned potential OrbMol-v2, and then with DFT. Each ion was relaxed in its likely spins, first in def2-SVP, from the neutral's structure, from forms that the potential proposed and, with up to 8 atoms, from stretched and bent ones. It's the lowest form that any start reached, even if its bonds changed. Other isomers weren't searched for, and may lie lower.", "energies": "Differences of single points on those structures, with all electrons and scalar relativity (X2C), in x2c-TZVPPall with diffuse s, p and d functions (on H, x2c-TZVPall with a diffuse s). Each electronic state is the lowest found in ωB97X-D3(BJ), and the other methods start from it. Open shells are unrestricted, and so is a singlet where that was found to lower it. The main method is ωB97M-V, whose VV10 term is added after convergence, and B2GP-PLYP is a double hybrid. Each species has the spin that is lowest in ωB97M-V, unless all three other functionals put another lower. PBE0, and r²SCAN more so, tend to spread a hole or an extra electron too widely, which makes such ions too stable. An anion counts only if it holds its electron, in ωB97M-V and at its own structure, since the energy of one that doesn't depends on the basis.", "CCSD(T)": "On BHandHLYP's determinant of the same state, in x2c-QZVPPall with diffuse s to f functions (on H, x2c-TZVPPall with diffuse s and p). The empty orbitals are cut to the natural ones with fillings over about 10⁻⁴, and MP2 adds the rest. The valence is correlated, with the outer core of groups 1 to 12 and the filled d shell of groups 13 and 14. It isn't extrapolated to a complete basis.", "shared_terms": "Every method's value includes the same spin–orbit shift, from two-component X2C with Boettger's screening, in a split-valence basis, with 30% exact and 70% non-collinear Slater exchange, whose spin part is scaled where a transition metal's spin would otherwise change. In tests that scaling itself lowered a state by up to 0.14 eV (2% of an ionisation energy), and which states had it isn't recorded. The shift can also miss much of a degenerate level's lowering, which matters most in small radicals of heavy metals. Adiabatic values and thresholds are for 0 K, with the same unscaled zero-point energies. Vertical ones have none. An affinity is positive where the anion lies below the neutral.", "neutrals_whose_search_was_refined_in_PBE0-D3(BJ)_in_dft": ["ZrF3(OH)", "ZrF2(OH)", "ZrF3", "OH"]}, "checks_against_measurements": ["On 24 measured vertical ionisation energies of transition metals' compounds (d⁰ and d¹⁰ halides and oxides, metallocenes and two carbonyls), ωB97M-V is off by a mean of 0.22 eV (2.3%), which passes the limit of 5% that was set beforehand, as do its trends. It had no case like this one, so this counts as unchecked.", "On 23 measured adiabatic ionisation energies of transition metals' compounds (small oxides, carbonyls, Cp compounds and three monofluorides), ωB97M-V is off by a mean of 0.22 eV (2.9%), which passes the limit of 5% that was set beforehand, as do its trends. It had no case like this one, so this counts as unchecked.", "On 36 measured adiabatic electron affinities of transition metals' compounds (mostly oxides and carbonyls, with only two halides), ωB97M-V is off by a mean of 0.20 eV (9.8%), which passes the limit of 12% that was set beforehand, as do its trends. It had no case like this one, so this counts as unchecked.", "On 14 measured vertical detachment energies (two thirds of them of metal halides' closed-shell anions), ωB97M-V is off by a mean of 0.13 eV (2.7%), but that is too few to judge. It gave no value for 1 more. Its mean signed error is -2.0%, and its largest is 0.22 eV. Its differences between related molecules are 17% off, and 5 of the 5 that are clearly not zero have the right sign. The other methods' mean errors are PBE0-D3(BJ) 11.1% on 14, r²SCAN-D4 15.0% on 14, B2GP-PLYP-D3(BJ) 5.4% on 14, CCSD(T) 1.2% on 14.", "On 16 measured thresholds of dissociative ionisation (of halomethanes, three hydrides and three carbonyls), ωB97M-V is off by a mean of 0.25 eV (2.1%), which passes the limit of 3% that was set beforehand, as do its trends. It had no case like this one, so this counts as unchecked.", "Vertical affinities and the other thresholds have no check of their own."], "check_of_the_search": "120 of these molecules, of up to 25 atoms, were drawn at random and calculated again from other starts, with twice the search. Of 63 main-group ones, 59 kept their ionisation energies and adiabatic affinity within 0.05 eV (about 0.5% of an ionisation energy), and in 1 a value changed by over 0.2 eV or only one search found the ion. Of 57 with a transition metal, 54 kept their ionisation energies and adiabatic affinity within 0.05 eV (about 0.5% of an ionisation energy), and in none a value changed by over 0.2 eV or only one search found the ion.", "check_in_a_second_code": "Psi4 1.11 repeated ωB97M-V's single points for 56 small molecules drawn at random, from its own first guess and with no search for the electronic state. Of 99 adiabatic ionisation energies and affinities, 88 agree within 0.02 eV (about 0.2% of an ionisation energy, or 1% of an affinity), and 9 differ by over 0.1 eV. In 8 of those Psi4's total energies are the higher, as they would be if it stopped in a higher state. The median difference is 0.3 meV. ", "ionisation": {"vertical_ionisation_energy": {"eV": {"ωB97M-V": 12.89, "PBE0-D3(BJ)": 12.68, "r²SCAN-D4": 12.39, "B2GP-PLYP-D3(BJ)": 12.93, "CCSD(T)": 12.99}, "agreement": "They agree on its sign, and span 0.60 eV (5% of ωB97M-V's).", "of_which_eV": {"spin–orbit": 0.0}}, "adiabatic_ionisation_energy": {"eV": {"ωB97M-V": 11.79, "PBE0-D3(BJ)": 11.69, "r²SCAN-D4": 11.64, "B2GP-PLYP-D3(BJ)": 11.83, "CCSD(T)": 11.88}, "agreement": "They agree on its sign, and span 0.24 eV (2% of ωB97M-V's).", "of_which_eV": {"zero-point": -0.05, "spin–orbit": 0.0}}, "the_ion's_relaxation_from_the_neutral's_structure_in_ωB97M-V_eV": -1.06, "the_orbital_that_is_emptied_in_ωB97M-V": {"percent_on": {"O 2p": 86, "F 2p": 9, "Zr 4d": 4}, "rms_radius_Å": 1.2, "without_that_electron_it_is_a": "doublet"}}, "attachment": {"adiabatic_electron_affinity": {"eV": {"ωB97M-V": 0.19, "PBE0-D3(BJ)": 0.22, "r²SCAN-D4": 0.26, "B2GP-PLYP-D3(BJ)": 0.19, "CCSD(T)": 0.2}, "agreement": "They agree on its sign, and span 0.07 eV (37% of ωB97M-V's).", "of_which_eV": {"zero-point": 0.04, "spin–orbit": 0.0}}, "anion's_vertical_detachment_energy": {"eV": {"ωB97M-V": 1.41, "PBE0-D3(BJ)": 1.49, "r²SCAN-D4": 1.44, "B2GP-PLYP-D3(BJ)": 1.41, "CCSD(T)": 1.44}, "agreement": "They agree on its sign, and span 0.08 eV (6% of ωB97M-V's).", "of_which_eV": {"spin–orbit": 0.0}}, "the_extra_electron's_orbital_in_the_relaxed_anion_in_ωB97M-V": {"percent_on": {"Zr 4d": 57, "Zr 5s": 33, "F 2p": 4, "beyond the free atoms' filled and partly filled shells": 5}, "rms_radius_Å": 1.9, "without_that_electron_it_is_a": "singlet"}, "notes": ["At the neutral's structure, ZrF3(OH)⁻ isn't bound in these calculations, so no vertical affinity is given.", "With its dipole of 2.7 D in ωB97M-V, the neutral may hold an electron very weakly at its own structure, farther out than these bases reach."]}, "breaking": {"a_threshold_is": "The least energy that an electron has to bring, for two parts at rest in their lowest forms. An ion can appear later than that, since no barrier or rate of breaking is calculated, and attachment happens only at the molecule's resonances, which aren't calculated either. A negative threshold means that the step gives out energy. To break a bond into neutrals or an ion pair, an electron usually has to excite the molecule first, which can take several eV more than the energy given. Only the breaks that are listed were calculated, and another, such as one within a ligand or the loss of H2 or HX, may need less.", "breaks": [{"parts": [{"species": "ZrF2(OH)", "name": "difluoro(hydroxo)zirconium", "spins": {"ZrF2(OH)": "doublet", "ZrF2(OH)⁺": "singlet", "ZrF2(OH)⁻": "singlet"}, "in_ωB97M-V_eV": {"adiabatic ionisation energy": 7.31, "adiabatic electron affinity": 0.72}}, {"species": "F", "name": "fluorine atom", "spins": {"F": "doublet", "F⁺": "triplet", "F⁻": "singlet"}, "in_ωB97M-V_eV": {"adiabatic ionisation energy": 17.43, "adiabatic electron affinity": 3.34}}], "thresholds": [{"bond dissociation energy at 0 K": "ZrF3(OH) → ZrF2(OH) + F", "eV": {"ωB97M-V": 6.71, "PBE0-D3(BJ)": 6.57, "r²SCAN-D4": 6.7, "B2GP-PLYP-D3(BJ)": 6.7, "CCSD(T)": 6.74}, "agreement": "They agree on its sign, and span 0.17 eV (3% of ωB97M-V's).", "of_which_eV": {"zero-point": -0.07, "spin–orbit": 0.0}}, {"dissociative ionisation": "e⁻ + ZrF3(OH) → ZrF2(OH)⁺ + F + 2 e⁻", "eV": {"ωB97M-V": 14.02, "PBE0-D3(BJ)": 13.9, "r²SCAN-D4": 13.99, "B2GP-PLYP-D3(BJ)": 14.06, "CCSD(T)": 14.11}, "agreement": "They agree on its sign, and span 0.21 eV (1% of ωB97M-V's).", "of_which_eV": {"zero-point": -0.03, "spin–orbit": 0.0}, "dissociation_energy_of_ZrF3(OH)⁺_into_these_in_ωB97M-V_eV": 2.23}, {"dissociative ionisation": "e⁻ + ZrF3(OH) → ZrF2(OH) + F⁺ + 2 e⁻", "eV": {"ωB97M-V": 24.14, "PBE0-D3(BJ)": 24.0, "r²SCAN-D4": 24.22, "B2GP-PLYP-D3(BJ)": 24.07, "CCSD(T)": 24.07}, "agreement": "They agree on its sign, and span 0.22 eV (1% of ωB97M-V's).", "of_which_eV": {"zero-point": -0.07, "spin–orbit": 0.0}, "dissociation_energy_of_ZrF3(OH)⁺_into_these_in_ωB97M-V_eV": 12.36}, {"dissociative attachment": "e⁻ + ZrF3(OH) → ZrF2(OH)⁻ + F", "eV": {"ωB97M-V": 5.99, "PBE0-D3(BJ)": 5.92, "r²SCAN-D4": 6.1, "B2GP-PLYP-D3(BJ)": 5.96, "CCSD(T)": 5.89}, "agreement": "They agree on its sign, and span 0.21 eV (4% of ωB97M-V's).", "of_which_eV": {"zero-point": -0.1, "spin–orbit": 0.0}, "dissociation_energy_of_ZrF3(OH)⁻_into_these_in_ωB97M-V_eV": 6.18}, {"dissociative attachment": "e⁻ + ZrF3(OH) → ZrF2(OH) + F⁻", "eV": {"ωB97M-V": 3.38, "PBE0-D3(BJ)": 3.35, "r²SCAN-D4": 3.41, "B2GP-PLYP-D3(BJ)": 3.35, "CCSD(T)": 3.4}, "agreement": "They agree on its sign, and span 0.06 eV (2% of ωB97M-V's).", "of_which_eV": {"zero-point": -0.07, "spin–orbit": 0.0}, "dissociation_energy_of_ZrF3(OH)⁻_into_these_in_ωB97M-V_eV": 3.57}, {"ion pair": "e⁻ + ZrF3(OH) → ZrF2(OH)⁺ + F⁻ + e⁻", "eV": {"ωB97M-V": 10.69, "PBE0-D3(BJ)": 10.68, "r²SCAN-D4": 10.7, "B2GP-PLYP-D3(BJ)": 10.7, "CCSD(T)": 10.77}, "agreement": "They agree on its sign, and span 0.09 eV (1% of ωB97M-V's).", "of_which_eV": {"zero-point": -0.03, "spin–orbit": 0.0}}]}, {"parts": [{"species": "ZrF3", "name": "zirconium trifluoride", "spins": {"ZrF3": "doublet", "ZrF3⁺": "singlet", "ZrF3⁻": "singlet"}, "in_ωB97M-V_eV": {"adiabatic ionisation energy": 7.88, "adiabatic electron affinity": 1.01}}, {"species": "OH", "name": "hydroxyl radical", "spins": {"OH": "doublet", "OH⁺": "triplet", "OH⁻": "singlet"}, "in_ωB97M-V_eV": {"adiabatic ionisation energy": 12.98, "adiabatic electron affinity": 1.7}}], "thresholds": [{"bond dissociation energy at 0 K": "ZrF3(OH) → ZrF3 + OH", "eV": {"ωB97M-V": 5.53, "PBE0-D3(BJ)": 5.39, "r²SCAN-D4": 5.41, "B2GP-PLYP-D3(BJ)": 5.56, "CCSD(T)": 5.59}, "agreement": "They agree on its sign, and span 0.20 eV (4% of ωB97M-V's).", "of_which_eV": {"zero-point": -0.13, "spin–orbit": 0.0}}, {"dissociative ionisation": "e⁻ + ZrF3(OH) → ZrF3⁺ + OH + 2 e⁻", "eV": {"ωB97M-V": 13.42, "PBE0-D3(BJ)": 13.3, "r²SCAN-D4": 13.27, "B2GP-PLYP-D3(BJ)": 13.5, "CCSD(T)": 13.53}, "agreement": "They agree on its sign, and span 0.26 eV (2% of ωB97M-V's).", "of_which_eV": {"zero-point": -0.1, "spin–orbit": 0.0}, "dissociation_energy_of_ZrF3(OH)⁺_into_these_in_ωB97M-V_eV": 1.63}, {"dissociative ionisation": "e⁻ + ZrF3(OH) → ZrF3 + OH⁺ + 2 e⁻", "eV": {"ωB97M-V": 18.51, "PBE0-D3(BJ)": 18.35, "r²SCAN-D4": 18.41, "B2GP-PLYP-D3(BJ)": 18.49, "CCSD(T)": 18.52}, "agreement": "They agree on its sign, and span 0.17 eV (1% of ωB97M-V's).", "of_which_eV": {"zero-point": -0.17, "spin–orbit": 0.0}, "dissociation_energy_of_ZrF3(OH)⁺_into_these_in_ωB97M-V_eV": 6.72}, {"dissociative attachment": "e⁻ + ZrF3(OH) → ZrF3⁻ + OH", "eV": {"ωB97M-V": 4.52, "PBE0-D3(BJ)": 4.49, "r²SCAN-D4": 4.59, "B2GP-PLYP-D3(BJ)": 4.54, "CCSD(T)": 4.47}, "agreement": "They agree on its sign, and span 0.12 eV (3% of ωB97M-V's).", "of_which_eV": {"zero-point": -0.14, "spin–orbit": 0.0}, "dissociation_energy_of_ZrF3(OH)⁻_into_these_in_ωB97M-V_eV": 4.71}, {"dissociative attachment": "e⁻ + ZrF3(OH) → ZrF3 + OH⁻", "eV": {"ωB97M-V": 3.83, "PBE0-D3(BJ)": 3.81, "r²SCAN-D4": 3.8, "B2GP-PLYP-D3(BJ)": 3.82, "CCSD(T)": 3.81}, "agreement": "They agree on its sign, and span 0.03 eV (1% of ωB97M-V's).", "of_which_eV": {"zero-point": -0.12, "spin–orbit": 0.0}, "dissociation_energy_of_ZrF3(OH)⁻_into_these_in_ωB97M-V_eV": 4.02}, {"ion pair": "e⁻ + ZrF3(OH) → ZrF3⁺ + OH⁻ + e⁻", "eV": {"ωB97M-V": 11.71, "PBE0-D3(BJ)": 11.73, "r²SCAN-D4": 11.66, "B2GP-PLYP-D3(BJ)": 11.76, "CCSD(T)": 11.75}, "agreement": "They agree on its sign, and span 0.10 eV (1% of ωB97M-V's).", "of_which_eV": {"zero-point": -0.09, "spin–orbit": 0.0}}]}], "notes": ["In ωB97M-V the lowest dissociative ionisation here is e⁻ + ZrF3(OH) → ZrF3⁺ + OH + 2 e⁻, at 13.42 eV. It's the lowest in the other methods too.", "In ωB97M-V the lowest dissociative attachment here is e⁻ + ZrF3(OH) → ZrF2(OH) + F⁻, at 3.38 eV. It's the lowest in the other methods too."]}, "structures": [{"species": "ZrF3(OH)", "spin": "singlet", "in_ωB97X-D3(BJ)": {"parts": [{"part": "Zr", "count": 1, "Hirshfeld_charge_e": 1.01}, {"part": "F", "count": 3, "distances_Å": {"Zr–F": 1.909}, "Hirshfeld_charge_e": -0.28}, {"part": "OH", "count": 1, "distances_Å": {"Zr–O": 1.905}, "Hirshfeld_charge_e": -0.18}], "angles_degrees": {"F–Zr–F": [109], "F–Zr–O": [110]}, "zero_point_energy_eV": 0.503, "harmonic_wavenumbers_cm⁻¹": "163 166 168 177 183 243 256 662 666 667 749 4009", "atoms_Å": "Zr 0.000 0.000 0.000; F 0.241 -1.178 -1.483; F 0.093 1.802 -0.625; F -1.722 -0.310 0.766; O 1.354 -0.305 1.304; H 2.030 -0.452 1.960"}}, {"species": "ZrF3(OH)⁺", "spin": "doublet", "⟨S²⟩_in_ωB97M-V": 0.75, "starts_relaxed": {"by the learned potential": 24, "by DFT": 8}, "in_ωB97X-D3(BJ)": {"parts": [{"part": "Zr", "count": 1, "Hirshfeld_charge_e": 1.25, "Hirshfeld_spin": 0.03}, {"part": "F", "count": 3, "distances_Å": {"Zr–F": 1.854}, "Hirshfeld_charge_e": -0.2, "Hirshfeld_spin": 0.0}, {"part": "OH", "count": 1, "distances_Å": {"Zr–O": 2.284}, "Hirshfeld_charge_e": 0.35, "Hirshfeld_spin": 0.96}], "angles_degrees": {"F–Zr–F": [113, 114], "F–Zr–O": [101, 106, 108]}, "zero_point_energy_eV": 0.456, "harmonic_wavenumbers_cm⁻¹": "56 76 115 132 175 187 345 405 737 748 751 3628", "atoms_Å": "Zr 0.000 0.000 0.000; F -0.018 -1.223 -1.393; F 0.560 1.697 -0.501; F -1.576 0.010 0.980; O 1.651 -0.592 1.463; H 1.939 -0.407 2.386"}}, {"species": "ZrF3(OH)⁻", "spin": "doublet", "⟨S²⟩_in_ωB97M-V": 0.75, "starts_relaxed": {"by the learned potential": 24, "by DFT": 9}, "in_ωB97X-D3(BJ)": {"parts": [{"part": "Zr", "count": 1, "Hirshfeld_charge_e": 0.44, "Hirshfeld_spin": 0.9}, {"part": "F", "count": 3, "distances_Å": {"Zr–F": 1.995}, "Hirshfeld_charge_e": -0.38, "Hirshfeld_spin": 0.03}, {"part": "OH", "count": 1, "distances_Å": {"Zr–O": 2.009}, "Hirshfeld_charge_e": -0.33, "Hirshfeld_spin": 0.04}], "angles_degrees": {"F–Zr–F": [93, 94, 140], "F–Zr–O": [97, 148]}, "zero_point_energy_eV": 0.459, "harmonic_wavenumbers_cm⁻¹": "79 100 113 167 176 207 357 513 540 545 586 4015", "atoms_Å": "Zr 0.000 0.000 0.000; F -1.327 -0.866 -1.211; F 1.385 0.135 -1.423; F -1.371 1.116 0.914; O 1.253 -0.192 1.558; H 1.628 -0.837 2.150"}}], "run_times": ["ωB97X-D3(BJ) relaxations of a neutral species, with its vibrations, and its single points in four functionals and with spin–orbit coupling, and its ions at that structure, its Hartree–Fock orbitals and its dipole in small fields, in PySCF, 5 runs (1 to 6 atoms): 14 to 529 s each on 4 vCPUs (AMD EPYC).", "CCSD(T) in a quadruple-zeta basis, in PySCF, 17 runs (4 to 6 atoms): 46 to 856 s each on 16 vCPUs (AMD EPYC, Intel Xeon).", "search over the ions' shapes, conformers and spins, with the learned potential OrbMol-v2, 3 runs (4 to 6 atoms): 17 to 36 s each on 4 vCPUs (AMD EPYC).", "ωB97X-D3(BJ) relaxations of a cation, with its vibrations, and its single points in four functionals and with spin–orbit coupling, in PySCF, 5 runs (1 to 6 atoms): 10 to 601 s each on 4 vCPUs (AMD EPYC).", "ωB97X-D3(BJ) relaxations of an anion, with its vibrations, and its single points in four functionals and with spin–orbit coupling, in PySCF, 5 runs (1 to 6 atoms): 13 to 795 s each on 4 vCPUs (AMD EPYC).", "CCSD(T) in a quadruple-zeta basis, in PySCF, 6 runs (1 to 2 atoms): 7 to 8 s each on 4 vCPUs (AMD EPYC)."]}